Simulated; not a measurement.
{"title": "Br• breaking the Ge–Ge dimer bond of (*Ge)₂(*GeI)GeI, on Ge(100)-(2×1), with one I on each dimer atom", "sort": "a radical's attack on a dimer bond", "process": "chemical etching, by neutral molecules or atoms in a vacuum, with no ions, light or solvent", "equation": "(*Ge)₂(*GeI)GeI + Br(g) → (*Ge)₂GeIBr + *GeI•", "notation": "A star marks an atom that is bound to the rest of the solid, a dot a dangling bond, and (g) one molecule or atom in the gas.", "surface": "Ge(100)-(2×1), with one I on each dimer atom. It was made from the H-ended face, with I in place of each H.", "molecules": ["Br, bromine atom"], "series": [{"series": "A radical breaks one of a surface atom's bonds (the surface: Ge(100)-(2×1), with one I on each dimer atom; the site: 1; the bond: to *GeI (a dimer bond); the atom's end groups: I; the atom's bonds to the solid: 3; the atom that the radical attacks: the reacting one)", "what_changes": "the etchant", "here": "Br"}, {"series": "A radical breaks one of a surface atom's bonds (the etchant: Br; the atom's end groups: I; the atom's bonds to the solid: 3; the atom that the radical attacks: the reacting one; the kind of bond: one to the solid)", "what_changes": "the surface and its site", "here": "Ge(100)-(2×1), with one I on each dimer atom; site 1; (*Ge)₂(*GeI)GeI; bond to *GeI (a dimer bond)"}], "method": {"slab": "The slab was cut from the bulk crystal, with 7 atomic layers and an H-capped back. The lowest 2 layers and their H are held. For this record DFT relaxed all but the 32 held atoms of the slab's 80 (Ge₅₆H₁₆I₈), in a periodic cell of 11.31 by 11.31 Å at 90° (1.28 nm²) that is 27.5 Å high.", "dft": "Plane-wave PAW DFT, with a cutoff of 510 eV (around which the plane waves fade out), a 2×2 mesh of k-points shifted from Γ by 0.5 and 0.5 of a step, Gaussian smearing of 0.01 eV and a dipole correction. Each gas is one molecule in a box, at the same cutoff. Structures were converged on r²SCAN+rVV10's own forces, to 0.03 eV/Å unless a doubt says otherwise, by our optimiser, in which a learned potential only chooses the next point. Each energy is then a single point with a search for lower electronic states, magnetic ones included. The values in HSE06-D3(BJ), rev-vdW-DF2 and RPBE are such single points on r²SCAN+rVV10's structures, and not those methods' own minima or saddles. RPBE has no dispersion term, so can put a state that dispersion binds, as it does a large adsorbed molecule, far too high.", "search": "Paths were searched with the potential PET-MAD (PET-MAD-S 1.6, learned from r²SCAN without spin), with D3(BJ) added. From 1 choice of reacting atoms it relaxed 113 poses with the bonds half made, tried to climb from 8 of them to saddles, and drove the bonds from 10 other starts, and found 12 paths, repeats included. 3 of the lowest paths were then tried in DFT. The record gives one that runs downhill from the gas if there is one, and otherwise the lowest, preferring those without side reactions. Each saddle has a negative curvature in DFT, and was followed down on both sides. A lower path, or another reaction altogether, may exist. Any barrier between the gas and the path's start wasn't searched for in DFT. Beside those counts, a second search from 25 new starts, with another learned potential, offered DFT two further paths. Paths that begin after some other reaction were refused. That was so for 2 of the first search's tries, so another reaction may come first. The lowest product was also sought by a second search, from new starts. Products with no other broken bond were also sought from every side of the bond. In a further try DFT led the etchant to the bond along 5 open lines, which PET-MAD had helped to choose. On a line, one of the etchant's atoms was held near points 0.2 Å apart while the rest relaxed roughly, and was then let go. Saddles were sought freely from the humps of any line that ended as asked. Of 5 starts, none gave the step's new bonds with no other change, and 5 took the etchant to another atom or bond. DFT then repeated 3 refused starts, from this try or the earlier searches, with the same step at any atom that is equivalent by symmetry now counting. That gave no whole path that could be used.", "zero_point_terms": "They are harmonic, from the vibrations of 10 atoms at and around the reacting bonds, with all the others held.", "warnings": "The optimiser's points go through the program's interface for dynamics, which can warn of a trajectory's energy whenever the search jumps to an unrelated structure. A real change of electronic state at a given structure shows against its single point, and is then listed as a doubt."}, "known_errors": ["For five abstractions of H from silanes and germane by H or Br atoms in the gas, whose measured activation energies are 0.03 to 0.22 eV, r²SCAN+rVV10 and HSE06-D3(BJ) gave no barrier, and CCSD(T) on r²SCAN+rVV10's paths was 67% too low, so all missed our mark. The highest step of one atom's removal didn't predict the measured activation energies of eight whole etches of Si and SiO₂, and missed our mark. Three of those, all by halogens or their atoms, had a stage for which no path to a stable product was found, and the other five were off by 0.8 eV on average (about 80%).", "In a random 44 steps with a whole barrier, a harder search from another seed moved that by a mean 0.04 eV (3%), and lowered no highest saddle by over 0.05 eV, but in two it found only a barrier 0.3 or 0.5 eV (5 or 48%) higher. Of eight with a partial or stray path, it lowered one by 1.05 eV (75% of those barriers' mean). Of 11 with no barrier, it gave a saddle in one. ", "Energies are electronic ones, extrapolated to no smearing, with no zero-point, thermal or entropy terms and no spin–orbit coupling. They hold for this slab and coverage, and the slab's size wasn't varied for this case."], "doubts": ["Semilocal DFT spreads an unpaired electron too widely, which usually lowers a radical's barriers, and can remove them.", "Spin–orbit coupling is left out. It lowers a free halogen atom more than a bound one, so energies from the gas are too low, slightly for Cl and most for I.", "Some of these results are doubtful; see the notes after them."], "reacting_bonds": {"mechanism_searched": "The radical binds to the reacting Ge atom, and the bond parts. An attack on the bond's other atom is another step.", "site_and_mechanism": "directly", "bonds_to_form": ["Ge49–Br81"], "bonds_to_break": ["Ge49–Ge52"]}, "outcome": "Two saddles were found on the path. The etchant first binds elsewhere (Ge41–Br81), so the path includes its moves there and back.", "values": [{"quantity": "barrier, from where the etchant first binds", "definition": "The energy of saddle 2 less that of intermediate 3. It's the path's largest rise from a minimum to a later saddle.", "eV": {"r²SCAN+rVV10": 0.25, "HSE06-D3(BJ)": 0.08, "rev-vdW-DF2": 0.36, "RPBE": 0.47}, "agreement": "The slab's 3 methods with dispersion span 0.28 eV, or 112% of r²SCAN+rVV10's value.", "zero_point_term_to_add_eV": {"r²SCAN+rVV10": 0.0}}, {"quantity": "saddle's energy from the gas", "definition": "The energy of saddle 2 less that of the reactants apart. It's negative where the saddle lies below the gas's level.", "eV": {"r²SCAN+rVV10": -0.55, "HSE06-D3(BJ)": -0.59, "rev-vdW-DF2": -0.67, "RPBE": 0.29}, "agreement": "The slab's 3 methods with dispersion agree on the sign, and span 0.12 eV, or 22% of r²SCAN+rVV10's value. RPBE, without dispersion, has the opposite sign to r²SCAN+rVV10.", "zero_point_term_to_add_eV": {"r²SCAN+rVV10": 0.01}}, {"quantity": "largest rise", "definition": "Each method's own largest rise from one state to a later one, between the reactants and the products, among the states that it calculated. In r²SCAN+rVV10 it's from intermediate 3 to the path's end.", "eV": {"r²SCAN+rVV10": 0.28, "HSE06-D3(BJ)": 0.22, "rev-vdW-DF2": 0.36, "RPBE": 0.47}, "agreement": "The slab's 3 methods with dispersion span 0.14 eV, or 50% of r²SCAN+rVV10's value.", "zero_point_term_to_add_eV": {"r²SCAN+rVV10": 0.01}}, {"quantity": "adsorption energy", "definition": "The energy of the path's start less that of the reactants apart. It's negative where the gas binds, before it reacts. Only places near the reacting sites were searched. Here the adsorbed radical has already lost most of its spin, and so is chemically bound.", "eV": {"r²SCAN+rVV10": -0.65, "HSE06-D3(BJ)": -0.56, "rev-vdW-DF2": -0.92, "RPBE": -0.1}, "agreement": "The slab's 3 methods with dispersion agree on the sign, and span 0.36 eV, or 55% of r²SCAN+rVV10's value. RPBE, without dispersion, has the same sign as r²SCAN+rVV10.", "zero_point_term_to_add_eV": {"r²SCAN+rVV10": 0.01}}, {"quantity": "reaction energy", "definition": "The energy of the path's end less that of the reactants apart. It's negative where the step releases energy. The product is the minimum in which this path ends, and may not be the lowest.", "eV": {"r²SCAN+rVV10": -0.52, "HSE06-D3(BJ)": -0.45, "rev-vdW-DF2": -0.88, "RPBE": 0.19}, "agreement": "The slab's 3 methods with dispersion agree on the sign, and span 0.43 eV, or 83% of r²SCAN+rVV10's value. RPBE, without dispersion, has the opposite sign to r²SCAN+rVV10.", "zero_point_term_to_add_eV": {"r²SCAN+rVV10": 0.02}}, {"quantity": "reaction energy to the lowest product found", "definition": "The same equation's energy, to the lowest product of a separate search over sites and conformers, which a learned potential proposed and DFT relaxed. No path to that product was calculated. This case's series take this value. Its route or site: directly. In it Ge49 is bonded to Br81, Ge42, Ge41 and I73; Ge52 is bonded to Ge44, Ge45, I73, I76 and I79; Br81 is bonded to Ge49. The lowest product also has Ge52–I73, Ge52–I79 and I73–I76 formed, which its energy includes. In the lowest product I73 bridges Ge49 and Ge52, which the equation doesn't show.", "eV": {"r²SCAN+rVV10": -0.89, "HSE06-D3(BJ)": -0.85, "rev-vdW-DF2": -1.17, "RPBE": -0.44}, "agreement": "The slab's 3 methods with dispersion agree on the sign, and span 0.32 eV, or 36% of r²SCAN+rVV10's value. RPBE, without dispersion, has the same sign as r²SCAN+rVV10."}], "notes": ["Where two minima follow each other on the path, the saddle between them wasn't located. They can differ in conformation or in bonding.", "HSE06-D3(BJ)'s values are less sure, since the program warned of the path's start and intermediate 3 (gap may close).", "In HSE06-D3(BJ) the atoms' moments differ much from r²SCAN+rVV10's in saddle 1.", "RPBE's values are less sure, since the program warned of the path's start (unconfirmed state)."], "states": {"about": "All of these are r²SCAN+rVV10's, unless a key names another method. An atom's number is its place in the cell, and a bonded neighbour is any atom within about 1.3 times the sum of the covalent radii, which at a saddle can be a mere contact. Energies count from the surface before the step, with any arriving gas far away. An imaginary wavenumber is from DFT's curvature along a direction that the optimiser's model gave, so its size is a lower limit. Bader's charges are left out where their basins were doubtful, and on a slab with covalent bonds between like atoms, where their signs can mislead. Löwdin's are on another scale, and are too positive by the electrons that their orbitals miss, as their mean shows. Atoms' moments are Hirshfeld's. A slab's gap and edges are those of the whole thin slab at its k-points, surface states and underside included, so they aren't the material's own. Those points omit Γ, so they can overstate even the slab's gap, and serve only to compare states. The dipole is the whole cell's, and is positive where its positive end is on top.", "in_order": [{"state": "the surface before the step", "is": "a minimum", "lengths_Å": {"Ge49–Ge52": 2.52}, "bonded_neighbours_Å": {"Ge49": "Ge41 2.43, Ge42 2.43, Ge52 2.52, I73 2.52", "Ge52": "Ge45 2.47, Ge44 2.47, Ge49 2.52, I76 2.52"}, "loewdin_charges_e": {"Ge49": 0.13, "Ge52": 0.13, "mean of all atoms": 0.03}, "gap_eV": {"r²SCAN+rVV10": 1.14, "HSE06-D3(BJ)": 1.56}, "band_edges_from_the_vacuum_eV": {"r²SCAN+rVV10": {"highest_filled": -5.56, "lowest_empty": -4.42}, "HSE06-D3(BJ)": {"highest_filled": -5.81, "lowest_empty": -4.24}}, "dipole_e_Å": -0.6}, {"state": "the arriving gas", "is": "an atom of Br", "bonded_neighbours_Å": {"Br81": "none"}, "loewdin_charges_e": {"Br81": 0.01, "mean of all atoms": 0.01}, "moments_muB": {"molecule": 1.0, "Br81": 1.0}}, {"state": "the path's start", "is": "a minimum", "energy_eV": -0.65, "lengths_Å": {"Ge49–Br81": 2.81, "Ge49–Ge52": 2.54}, "bonded_neighbours_Å": {"Ge49": "Ge42 2.47, Ge41 2.50, Ge52 2.54, I73 2.56, Br81 2.81", "Ge52": "Ge44 2.43, Ge45 2.45, Ge49 2.54, I76 2.52", "Br81": "Ge49 2.81, Ge54 2.81"}, "loewdin_charges_e": {"Ge49": 0.17, "Ge52": 0.1, "Br81": -0.29, "mean of all atoms": 0.03}, "moments_muB": {"cell": -1.0}, "gap_eV": {"r²SCAN+rVV10": 0.04, "HSE06-D3(BJ)": 0.1}, "dipole_e_Å": -0.56, "other_bonds_since_the_reactants": "Ge54–Br81 formed"}, {"state": "intermediate 1", "is": "a minimum", "energy_eV": -0.72, "lengths_Å": {"Ge49–Br81": 2.65, "Ge49–Ge52": 2.59}, "bonded_neighbours_Å": {"Ge49": "Ge42 2.50, Ge41 2.50, Ge52 2.59, I73 2.57, Br81 2.65", "Ge52": "Ge44 2.42, Ge45 2.42, Ge49 2.59, I76 2.52", "Br81": "Ge49 2.65"}, "loewdin_charges_e": {"Ge49": 0.17, "Ge52": 0.08, "Br81": -0.25, "mean of all atoms": 0.03}, "gap_eV": {"r²SCAN+rVV10": 0.0, "HSE06-D3(BJ)": 0.0}, "dipole_e_Å": -0.52}, {"state": "saddle 1", "is": "a saddle", "energy_eV": -0.69, "lengths_Å": {"Ge49–Br81": 2.81, "Ge49–Ge52": 2.52}, "angles_deg": {"Ge52–Ge49–Br81": 165}, "imaginary_wavenumber_per_cm": 22, "bonded_neighbours_Å": {"Ge49": "Ge42 2.49, Ge52 2.52, Ge41 2.54, I73 2.56, Br81 2.81", "Ge52": "Ge44 2.41, Ge45 2.41, Ge49 2.52, I76 2.51", "Br81": "Ge49 2.81, Ge41 2.83"}, "loewdin_charges_e": {"Ge49": 0.17, "Ge52": 0.09, "Br81": -0.23, "mean of all atoms": 0.03}, "gap_eV": {"r²SCAN+rVV10": 0.0, "HSE06-D3(BJ)": 0.37}, "dipole_e_Å": -0.54, "other_bonds_since_the_reactants": "Ge41–Br81 formed"}, {"state": "intermediate 2", "is": "a minimum", "energy_eV": -0.78, "lengths_Å": {"Ge49–Br81": 3.47, "Ge49–Ge52": 2.49}, "other_bonds_since_the_reactants": "Ge41–Br81 formed"}, {"state": "intermediate 3", "is": "a minimum", "energy_eV": -0.8, "lengths_Å": {"Ge49–Br81": 3.51, "Ge49–Ge52": 2.5}, "bonded_neighbours_Å": {"Ge49": "Ge42 2.44, Ge41 2.47, Ge52 2.50, I73 2.52", "Ge52": "Ge44 2.46, Ge45 2.47, Ge49 2.50, I76 2.53", "Br81": "Ge41 2.56, Ge46 2.93"}, "loewdin_charges_e": {"Ge49": 0.14, "Ge52": 0.13, "Br81": -0.23, "mean of all atoms": 0.03}, "moments_muB": {"cell": 1.0}, "gap_eV": {"r²SCAN+rVV10": 0.05, "HSE06-D3(BJ)": 0.08}, "dipole_e_Å": -0.62, "other_bonds_since_the_reactants": "Ge41–Br81 and Ge46–Br81 formed"}, {"state": "saddle 2", "is": "a saddle", "energy_eV": -0.55, "lengths_Å": {"Ge49–Br81": 2.36, "Ge49–Ge52": 3.06}, "angles_deg": {"Ge52–Ge49–Br81": 162}, "imaginary_wavenumber_per_cm": 12, "bonded_neighbours_Å": {"Ge49": "Br81 2.36, Ge42 2.43, Ge41 2.48, I73 2.58", "Ge52": "Ge44 2.42, Ge45 2.45, I76 2.52", "Br81": "Ge49 2.36"}, "loewdin_charges_e": {"Ge49": 0.25, "Ge52": 0.09, "Br81": -0.19, "mean of all atoms": 0.03}, "moments_muB": {"cell": 1.0, "Ge52": 0.3, "I73": 0.15}, "gap_eV": {"r²SCAN+rVV10": 0.5, "HSE06-D3(BJ)": 0.81}, "dipole_e_Å": -0.58}, {"state": "intermediate 4", "is": "a minimum", "energy_eV": -0.6, "lengths_Å": {"Ge49–Br81": 2.34, "Ge49–Ge52": 3.47}, "other_bonds_since_the_reactants": "Ge52–I73 formed"}, {"state": "the path's end", "is": "a minimum", "energy_eV": -0.52, "lengths_Å": {"Ge49–Br81": 2.31, "Ge49–Ge52": 3.92}, "bonded_neighbours_Å": {"Ge49": "Br81 2.31, Ge42 2.40, Ge41 2.45, I73 2.64", "Ge52": "Ge44 2.41, Ge45 2.46, I76 2.52, I73 2.66", "Br81": "Ge49 2.31"}, "loewdin_charges_e": {"Ge49": 0.29, "Ge52": 0.19, "Br81": -0.14, "mean of all atoms": 0.03}, "gap_eV": {"r²SCAN+rVV10": 0.0, "HSE06-D3(BJ)": 0.0}, "dipole_e_Å": -0.44, "other_bonds_since_the_reactants": "Ge52–I73 formed"}]}, "structures": {"about": "Positions in Å of the reacting groups and the atoms that hold them, with the vacuum along +z. The minima and saddles are r²SCAN+rVV10's. The slab is periodic in its plane, so two bonded atoms may be printed a cell apart.", "the path's start": "Ge41 4.37 4.17 14.04; Ge42 7.15 6.98 14.05; Ge44 7.00 1.44 13.99; Ge45 9.85 4.29 14.00; Ge49 6.25 5.12 15.39; Ge52 7.99 3.28 15.24; Ge54 2.24 9.03 15.39; I73 6.30 5.48 17.93; I76 8.40 2.39 17.56; Br81 4.25 7.07 15.63", "saddle 1": "Ge41 4.35 4.22 14.08; Ge42 7.15 6.94 14.05; Ge44 6.99 1.45 13.96; Ge45 9.88 4.33 13.95; Ge49 6.35 5.02 15.43; Ge52 8.10 3.23 15.15; Ge54 2.28 9.04 15.27; I73 6.44 5.10 17.98; I76 9.17 2.24 17.20; Br81 3.95 6.44 15.80", "saddle 2": "Ge41 4.35 4.12 13.96; Ge42 7.22 7.03 13.99; Ge44 6.95 1.43 13.92; Ge45 9.84 4.30 13.97; Ge49 5.96 5.42 15.32; Ge52 8.04 3.18 15.20; Ge54 2.19 9.04 15.35; I73 6.98 5.07 17.66; I76 8.77 1.65 17.06; Br81 4.39 6.99 16.14", "the path's end": "Ge41 4.22 4.18 13.91; Ge42 7.26 7.10 13.90; Ge44 6.90 1.41 13.95; Ge45 9.93 4.30 13.95; Ge49 5.74 5.67 15.10; Ge52 8.41 2.81 15.19; Ge54 2.24 8.95 15.41; I73 7.06 4.30 16.93; I76 9.06 1.14 16.96; Br81 4.88 7.18 16.63"}, "notes_on_the_results": {"doubts": ["The program warned of the lowest product in rev-vdW-DF2 (changed spin).", "The program warned of the lowest product in RPBE (changed spin).", "In intermediate 1, saddle 1, intermediate 2 and the path's end the total moment doesn't fit the number of electrons, since levels are partly filled over the k-points. That is no true spin state of one reacting site.", "In the path's end I73 bridges Ge49 and Ge52, which the equation doesn't show.", "The program warned of the electronic state or energy of intermediate 4 (changed spin)."]}, "run_times": ["r²SCAN+rVV10 relaxation, with the learned potential PET-MAD choosing the steps, 8 runs (80 to 81 atoms): 66 to 7,428 s each on 16 vCPUs (AMD EPYC, Intel Xeon).", "r²SCAN+rVV10 single point, with a search for lower electronic states, 16 runs (80 to 81 atoms): 181 to 1,018 s each on 16 vCPUs (AMD EPYC, AMD EPYC 9755, Intel Xeon).", "search for the step's paths with the learned potential PET-MAD and D3(BJ) (81 atoms): 1,512 s on 16 vCPUs (Intel Xeon).", "starts for a second search with the learned potential PET-MAD and D3(BJ) (81 atoms): 118 s on 8 vCPUs (AMD EPYC).", "searches for saddles and their ends with a learned potential, and not DFT (81 atoms): 151 s on one shared H100.", "single points on a second search's paths with the learned potential PET-MAD and D3(BJ) (81 atoms): 61 s on 4 vCPUs (AMD EPYC).", "r²SCAN+rVV10 relaxation of a molecule in the DFT code, with the learned potential PET-MAD choosing the steps (1 atoms): 67 s on 8 vCPUs (AMD EPYC).", "r²SCAN+rVV10 single point of a molecule in the DFT code, with a search for lower electronic states (1 atoms): 63 s on 8 vCPUs (AMD EPYC).", "r²SCAN+rVV10 search for saddles and their ends in the DFT code, with the learned potential PET-MAD choosing the steps (81 atoms): 22,024 s on 16 vCPUs (Intel Xeon).", "search for the lowest product with the learned potential PET-MAD and D3(BJ) (81 atoms): 161 s on 16 vCPUs (Intel Xeon).", "first guesses at the step's saddles with the learned potential PET-MAD and D3(BJ) (81 atoms): 178 s on 16 vCPUs (AMD EPYC).", "relaxations with a learned potential, and not DFT (81 atoms): 43 s on one shared H100.", "checks of the proposed structures with the learned potential PET-MAD and D3(BJ) (81 atoms): 21 s on 8 vCPUs (AMD EPYC).", "rev-vdW-DF2 single point, with a search for lower electronic states, 3 runs (80 to 81 atoms): 173 to 665 s each on 16 vCPUs (Intel Xeon).", "RPBE single point, with a search for lower electronic states, 3 runs (80 to 81 atoms): 279 to 1,326 s each on 16 vCPUs (AMD EPYC, Intel Xeon).", "HSE06-D3(BJ) single point, with a search for lower electronic states, 3 runs (80 to 81 atoms): 31 to 45 s each on one H100.", "rev-vdW-DF2 single point of a molecule in the DFT code, with a search for lower electronic states (1 atoms): 55 s on 8 vCPUs (AMD EPYC).", "RPBE single point of a molecule in the DFT code, with a search for lower electronic states (1 atoms): 26 s on 8 vCPUs (AMD EPYC).", "HSE06-D3(BJ) single point of a molecule in the DFT code, with a search for lower electronic states (1 atoms): 24 s on 8 vCPUs (AMD EPYC).", "rev-vdW-DF2 single points on 5 structures in the DFT code, with a search for lower electronic states (81 atoms): 1,029 s on 16 vCPUs (Intel Xeon).", "RPBE single points on 5 structures in the DFT code, with a search for lower electronic states (81 atoms): 1,107 s on 16 vCPUs (AMD EPYC).", "HSE06-D3(BJ) single points on 5 structures in the DFT code, with a search for lower electronic states (81 atoms): 209 s on one H100.", "r²SCAN+rVV10 force constants by finite differences in the DFT code, 7 runs (80 to 81 atoms): 1,527 to 4,193 s each on 16 vCPUs (AMD EPYC 9755).", "r²SCAN+rVV10 force constants by finite differences in the DFT code (1 atoms): 67 s on 8 vCPUs (AMD EPYC).", "search for open lines to the bond with the learned potential PET-MAD and D3(BJ) (81 atoms): 312 s on 16 vCPUs (AMD EPYC).", "r²SCAN+rVV10 search for a direct attack in the DFT code, with the learned potential PET-MAD choosing the steps, 8 runs (81 atoms): 1,291 to 2,837 s each on 16 vCPUs (AMD EPYC, AMD EPYC 9755, Intel Xeon).", "search for an intact product with the learned potential PET-MAD and D3(BJ) (81 atoms): 544 s on 16 vCPUs (AMD EPYC)."]}